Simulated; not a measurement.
{"material": "MgB₂ on Ge(001)", "family": "metallic compounds on silicon and germanium", "design": {"semiconductor": "Ge", "face": "(001)", "contact": "MgB2"}, "name": "MgB₂ on Ge(001)", "semiconductor": "Ge", "semiconductor_face": "(001)", "contact": "MgB2", "contact_structure": "relaxed from COD 1000026", "contact_space_group": "P6/mmm", "spin": "none, so any magnetic order is left out", "terminating_element": null, "segregated_element": null, "method": "Periodic cells of alternating semiconductor and contact, each with two interfaces and its own orientation of the contact, which takes the strain. The learned potential PET-MAD chose each cell's endings and arrangement. Our DFT code then relaxed all but the semiconductor's middle in r²SCAN (PAW, 480 eV). A barrier joins r²SCAN's Fermi level to the bulk's HSE06 band edges through the electrostatic potential in that middle, with spin–orbit coupling in the valence edge. It and the interface energy are means of the cell's two interfaces. The interface energy is against the bulk semiconductor and the strained contact, whose strain energy is the learned potential's, at the chemical potentials given, which are in the middle of any range that is left free, and against the pure element for any added atoms. That with no reservoir has each cell at the potentials that favour it least, of those that the two crystals allow. A relaxation has settled once its forces are under 0.12 eV/Å and the next step promises under 0.03 eV, or once they are under 0.35 eV/Å and two steps have gained under 0.03 eV.", "check_against_measurements": {"summary": "This method failed its comparison with measurements on such contacts. Against published barriers of 12 compound contacts on Si and Ge, half of them sputtered nitrides and most with one reading, it was 0.30 eV off (root mean square). The difference between two contacts was 0.36 eV off, which is worse than the 0.26 eV of predicting none, and had the right sign in only 7 of 18 pairs that differ by 0.2 eV or more. Three of the nitrides, including the worst miss, had an amorphous layer at the interface, which the calculation lacks, but it fails without them too. SiGe and interface energies are unchecked. So these values are this method's, and aren't known to be a real contact's.", "properties": {}}, "known_limit": "In the comparison with measurements, six of the seven contacts on Ge whose electron barriers were calculated under 0.35 eV measure 0.49 to 0.60 eV. So a low calculated electron barrier on Ge, or a high one for holes, is probably not a real contact's.", "notes": ["every interface is clean and at 0 K; the search lets the outer 3 to 4 Å of each crystal mix, which for a reactive metal can take up most or all of the contact, as that may be only 11 Å thick", "the search is short and can miss the lowest arrangement, and the barriers have no image lowering or band bending", "the k-mesh is shifted to leave out the zone's centre, so states at a band's very edge aren't sampled; a negative barrier means that the Fermi level lies in the band, and its size is rough", "VASP supplied the band edges' small steps from the k-mesh to the true extrema, and the spin–orbit shift"], "caution": "Some of these results are doubtful; see the notes after them.", "electron_barrier_eV": 0.3, "hole_barrier_eV": 0.36, "hse06_band_gap_eV": 0.65, "interface_energy_J_per_m2": 0.76, "interface_energy_with_no_reservoir_J_per_m2": 1.09, "values_are": "means over the cells", "cells_without_a_result": 0, "barrier_standard_error_eV": 0.1, "barrier_standard_error_is": "from the difference between a cell's two interfaces", "chemical_potentials_against_the_elements_eV": {"Ge": 0.0, "Mg": -0.27, "B": -0.14}, "cells": [{"contact_face": "(0001)", "contact_strains_percent": [2.8, -4.0], "area_angstrom2": 96.6, "formula": "B96Ge96Mg62", "electron_barrier_eV": 0.34, "hole_barrier_eV": 0.32, "interface_energy_J_per_m2": 0.98, "rough_electron_barriers_at_the_semiconductors_upper_and_lower_faces_from_the_field_in_its_middle_eV": [0.25, 0.42], "k_mesh": [4, 4, 1], "largest_force_eV_per_angstrom": 0.107, "relaxation_settled": true, "thickest_mixed_layer_angstrom": 0.5, "contact_atoms": 158, "contact_atoms_over_3.6_angstrom_from_the_semiconductors": 132, "structure_from_the_learned_potential": {"lattice_angstrom": [[4.013, 8.027, 0.0], [-8.027, 8.027, 0.0], [-0.174, -2.041, 39.669]], "species": ["B", "B", "B", "B", "B", "B", "B", "B", "B", "B", "B", "B", "B", "B", "B", "B", "B", "B", "B", "B", "B", "B", "B", "B", "Mg", "Mg", "Mg", "Mg", "Mg", "Mg", "Mg", "Mg", "Mg", "Mg", "Mg", "Mg", "Ge", "Ge", "Ge", "Ge", "Ge", "Ge", "Ge", "Ge", "Ge", "Ge", "Ge", "Ge", "Ge", "Ge", "Ge", "Ge", "Ge", "Ge", "Ge", "Ge", "Ge", "Ge", "Ge", "Ge", "Ge", "Ge", "Ge", "Ge", "Ge", "Ge", "Ge", "Ge", "Ge", "Ge", "Ge", "Ge", "Ge", "Ge", "Ge", "Ge", "Ge", "Ge", "Ge", "Ge", "Ge", "Ge", "Ge", "Ge", "Ge", "Ge", "Ge", "Ge", "Ge", "Ge", "Ge", "Ge", "Ge", "Ge", "Ge", "Ge", "Ge", "Ge", "Ge", "Ge", "Ge", "Ge", "Ge", "Ge", "Ge", "Ge", "Ge", "Ge", "Ge", "Ge", "Ge", "Ge", "Ge", "Ge", "Ge", "Ge", "Ge", "Ge", "Ge", "Ge", "Ge", "Ge", "Ge", "Ge", "Ge", "Ge", "Mg", "Mg", "Ge", "Ge", "Ge", "Ge", "Ge", "Ge", "Mg", "Mg", "Mg", "Mg", "Mg", "Mg", "Mg", "Mg", "Mg", "Mg", "Mg", "Mg", "B", "B", "B", "B", "B", "B", "B", "B", "B", "B", "B", "B", "B", "B", "B", "B", "B", "B", "B", "B", "B", "B", "B", "B", "Mg", "Mg", "Mg", "Mg", "Mg", "Mg", "Mg", "Mg", "Mg", "Mg", "Mg", "Mg", "B", "B", "B", "B", "B", "B", "B", "B", "B", "B", "B", "B", "B", "B", "B", "B", "B", "B", "B", "B", "B", "B", "B", "B", "Mg", "Mg", "Mg", "Mg", "Mg", "Mg", "Mg", "Mg", "Mg", "Mg", "Mg", "Mg", "B", "B", "B", "B", "B", "B", "B", "B", "B", "B", "B", "B", "B", "B", "B", "B", "B", "B", "B", "B", "B", "B", "B", "B", "Mg", "Mg", "Mg", "Mg", "Mg", "Mg", "Mg", "Mg", "Mg", "Mg", "Mg", "Mg"], "cartesian_positions_angstrom": [[-0.083, 5.811, -15.308], [0.139, 2.23, -15.308], [-0.421, 11.158, -15.272], [-3.536, 12.936, -15.272], [-1.423, 3.119, -15.277], [-4.878, 10.262, -15.271], [1.478, 4.923, -15.277], [-3.093, 5.805, -15.27], [-5.097, 13.837, -15.269], [-3.426, 11.163, -15.264], [1.138, 10.257, -15.269], [-4.545, 4.903, -15.264], [-6.436, 11.15, -15.268], [-1.535, 4.917, -15.267], [0.253, 0.468, -15.256], [-0.198, 7.572, -15.256], [-4.767, 8.489, -15.25], [-3.205, 7.579, -15.251], [1.255, 8.479, -15.242], [2.813, 7.588, -15.241], [-1.868, 10.265, -15.229], [-2.09, 13.829, -15.229], [-1.753, 8.472, -15.229], [-6.219, 7.595, -15.227], [0.03, 4.02, -13.728], [-4.973, 12.059, -13.666], [-2.997, 4.009, -13.663], [-3.327, 9.36, -13.643], [-0.293, 9.35, -13.64], [-4.642, 6.705, -13.646], [-3.663, 14.743, -13.64], [-1.287, 1.362, -13.613], [1.344, 6.679, -13.61], [-1.978, 12.047, -13.572], [-1.63, 6.654, -13.575], [-6.34, 9.415, -13.573], [-0.001, 5.442, -11.423], [0.023, 2.599, -11.42], [-4.008, 10.681, -11.396], [-4.0, 5.384, -11.393], [-3.996, 13.357, -11.373], [0.003, 10.737, -11.374], [2.012, 5.89, -9.991], [-1.994, 2.15, -9.992], [-6.007, 10.16, -9.983], [-2.0, 5.907, -9.982], [-2.002, 10.202, -9.974], [-1.993, 13.891, -9.971], [2.011, 8.034, -8.692], [-6.016, 8.02, -8.691], [-2.0, 8.048, -8.692], [1.999, 4.017, -8.406], [-1.983, 4.022, -8.406], [-2.0, 12.046, -8.37], [-4.009, 8.03, -7.206], [4.016, 8.027, -7.205], [0.004, 8.032, -7.204], [-4.021, 12.044, -7.019], [0.007, 4.017, -7.015], [0.02, 12.043, -7.02], [0.001, 1.973, -5.683], [0.002, 6.06, -5.683], [0.004, 10.002, -5.682], [-4.01, 6.057, -5.683], [-4.015, 10.002, -5.683], [-4.015, 14.084, -5.682], [-6.02, 6.02, -4.257], [-6.02, 10.033, -4.257], [2.007, 6.02, -4.257], [-2.007, 2.007, -4.257], [-2.007, 6.02, -4.257], [-2.007, 10.033, -4.257], [-6.02, 8.027, -2.838], [-6.02, 12.04, -2.838], [2.007, 8.027, -2.838], [-2.007, 4.013, -2.838], [-2.007, 8.027, -2.838], [-2.007, 12.04, -2.838], [-4.013, 4.013, -1.419], [-4.013, 8.027, -1.419], [-4.013, 12.04, -1.419], [-8.027, 8.027, -1.419], [0.0, 4.013, -1.419], [0.0, 8.027, -1.419], [-4.013, 6.02, 0.0], [-4.013, 10.033, 0.0], [-4.013, 14.047, 0.0], [0.0, 2.007, 0.0], [0.0, 6.02, 0.0], [0.0, 10.033, 0.0], [-2.007, 2.007, 1.419], [-2.007, 6.02, 1.419], [-2.007, 10.033, 1.419], [-6.02, 6.02, 1.419], [-6.02, 10.033, 1.419], [2.007, 6.02, 1.419], [-2.007, 4.013, 2.838], [-2.007, 8.027, 2.838], [-2.007, 12.04, 2.838], [-6.02, 8.027, 2.838], [-6.02, 12.04, 2.838], [2.007, 8.027, 2.838], [-8.027, 8.027, 4.257], [0.0, 4.013, 4.257], [0.0, 8.027, 4.257], [-4.013, 4.013, 4.257], [-4.013, 8.027, 4.257], [-4.013, 12.04, 4.257], [-0.011, 2.006, 5.638], [-0.007, 6.018, 5.734], [0.002, 10.032, 5.646], [-4.019, 6.02, 5.75], [-4.031, 10.035, 5.647], [-4.015, 14.046, 5.738], [-2.015, 10.037, 7.014], [-6.05, 10.018, 7.032], [-2.002, 2.006, 7.036], [-2.003, 6.038, 7.235], [-2.022, 14.022, 7.242], [1.998, 6.008, 7.243], [-2.011, 3.92, 8.584], [-6.048, 8.116, 8.592], [-2.055, 8.179, 8.612], [-1.987, 11.882, 8.633], [1.975, 8.182, 8.671], [-6.02, 11.853, 8.674], [0.033, 6.195, 9.55], [-4.061, 13.833, 9.535], [-4.072, 8.529, 10.049], [0.041, 11.546, 10.065], [-0.096, 8.879, 10.103], [-3.963, 11.145, 10.122], [-0.057, 3.565, 10.122], [0.007, 0.406, 10.132], [-1.812, 4.669, 12.261], [2.544, 7.31, 12.296], [-6.522, 7.316, 12.295], [-2.161, 10.01, 12.302], [1.172, 4.701, 12.321], [-0.471, 7.348, 12.365], [-0.828, 12.703, 12.353], [-5.157, 10.006, 12.368], [-3.492, 7.314, 12.353], [-3.84, 12.68, 12.383], [0.844, 10.025, 12.389], [-0.149, 1.989, 12.356], [-2.047, 8.232, 13.951], [-1.929, 6.441, 13.954], [-1.705, 2.891, 13.946], [2.42, 9.113, 13.948], [-6.623, 9.113, 13.947], [-2.272, 11.792, 13.964], [1.292, 2.885, 13.95], [-3.382, 5.545, 13.959], [-5.061, 8.222, 13.959], [-2.387, 13.581, 13.97], [2.634, 5.554, 13.977], [-4.946, 6.448, 13.964], [-0.709, 10.903, 13.966], [-3.608, 9.125, 13.965], [1.077, 6.452, 13.977], [-5.283, 11.797, 13.975], [-0.374, 5.546, 13.972], [0.966, 8.228, 13.979], [-3.268, 3.779, 13.971], [-0.597, 9.127, 13.985], [-3.943, 14.482, 13.983], [-3.72, 10.894, 13.988], [-0.043, 0.191, 13.983], [-0.26, 3.784, 13.982], [-2.16, 10.015, 15.732], [-0.487, 7.342, 15.733], [1.183, 4.663, 15.736], [-5.171, 10.011, 15.729], [-3.498, 7.344, 15.727], [-1.823, 4.663, 15.731], [-0.153, 1.989, 15.728], [-6.51, 7.343, 15.733], [-0.82, 12.686, 15.73], [0.852, 10.019, 15.73], [2.523, 7.342, 15.737], [-3.833, 12.688, 15.736], [-0.712, 10.904, 17.449], [0.961, 8.229, 17.447], [2.633, 5.553, 17.447], [-3.721, 10.903, 17.45], [-2.05, 8.229, 17.446], [-0.377, 5.553, 17.448], [1.296, 2.877, 17.444], [-5.059, 8.228, 17.445], [-3.387, 5.553, 17.443], [-1.715, 2.877, 17.443], [-0.042, 0.202, 17.448], [-2.383, 13.579, 17.445], [-0.597, 9.124, 17.449], [1.076, 6.448, 17.448], [-5.279, 11.797, 17.448], [-3.606, 9.123, 17.449], [-1.934, 6.447, 17.444], [-0.262, 3.772, 17.448], [-6.616, 9.123, 17.444], [-4.943, 6.447, 17.444], [-3.272, 3.772, 17.446], [2.414, 9.123, 17.445], [-3.94, 14.474, 17.451], [-2.268, 11.798, 17.449], [-2.159, 10.013, 19.193], [-0.488, 7.337, 19.193], [1.187, 4.663, 19.192], [-5.17, 10.013, 19.191], [-3.496, 7.337, 19.193], [-1.826, 4.663, 19.192], [-0.152, 1.987, 19.189], [-6.505, 7.337, 19.192], [-0.822, 12.69, 19.194], [0.852, 10.014, 19.191], [2.522, 7.337, 19.192], [-3.83, 12.69, 19.194], [-0.711, 10.901, 20.927], [0.961, 8.226, 20.927], [2.636, 5.55, 20.933], [-3.718, 10.901, 20.927], [-2.048, 8.226, 20.931], [-0.376, 5.55, 20.929], [1.299, 2.875, 20.924], [-5.056, 8.226, 20.927], [-3.386, 5.55, 20.934], [-1.714, 2.874, 20.924], [-0.04, 0.199, 20.922], [-2.381, 13.577, 20.936], [-0.596, 9.12, 20.927], [1.077, 6.445, 20.933], [-5.275, 11.796, 20.929], [-3.603, 9.121, 20.928], [-1.932, 6.445, 20.936], [-0.26, 3.77, 20.922], [-6.613, 9.12, 20.924], [-4.941, 6.445, 20.935], [-3.271, 3.769, 20.928], [2.414, 9.12, 20.924], [-3.938, 14.471, 20.93], [-2.266, 11.795, 20.933], [-2.156, 10.01, 22.656], [-0.487, 7.336, 22.655], [1.19, 4.659, 22.645], [-5.163, 10.011, 22.647], [-3.494, 7.34, 22.658], [-1.821, 4.656, 22.647], [-0.15, 1.984, 22.638], [-6.505, 7.338, 22.647], [-0.818, 12.682, 22.658], [0.85, 10.01, 22.647], [2.523, 7.335, 22.645], [-3.826, 12.686, 22.656]]}, "structure_relaxed_in_r2scan": {"lattice_angstrom": [[4.013, 8.027, 0.0], [-8.027, 8.027, 0.0], [-0.176, -2.032, 39.699]], "species": ["B", "B", "B", "B", "B", "B", "B", "B", "B", "B", "B", "B", "B", "B", "B", "B", "B", "B", "B", "B", "B", "B", "B", "B", "Mg", "Mg", "Mg", "Mg", "Mg", "Mg", "Mg", "Mg", "Mg", "Mg", "Mg", "Mg", "Ge", "Ge", "Ge", "Ge", "Ge", "Ge", "Ge", "Ge", "Ge", "Ge", "Ge", "Ge", "Ge", "Ge", "Ge", "Ge", "Ge", "Ge", "Ge", "Ge", "Ge", "Ge", "Ge", "Ge", "Ge", "Ge", "Ge", "Ge", "Ge", "Ge", "Ge", "Ge", "Ge", "Ge", "Ge", "Ge", "Ge", "Ge", "Ge", "Ge", "Ge", "Ge", "Ge", "Ge", "Ge", "Ge", "Ge", "Ge", "Ge", "Ge", "Ge", "Ge", "Ge", "Ge", "Ge", "Ge", "Ge", "Ge", "Ge", "Ge", "Ge", "Ge", "Ge", "Ge", "Ge", "Ge", "Ge", "Ge", "Ge", "Ge", "Ge", "Ge", "Ge", "Ge", "Ge", "Ge", "Ge", "Ge", "Ge", "Ge", "Ge", "Ge", "Ge", "Ge", "Ge", "Ge", "Ge", "Ge", "Ge", "Ge", "Mg", "Mg", "Ge", "Ge", "Ge", "Ge", "Ge", "Ge", "Mg", "Mg", "Mg", "Mg", "Mg", "Mg", "Mg", "Mg", "Mg", "Mg", "Mg", "Mg", "B", "B", "B", "B", "B", "B", "B", "B", "B", "B", "B", "B", "B", "B", "B", "B", "B", "B", "B", "B", "B", "B", "B", "B", "Mg", "Mg", "Mg", "Mg", "Mg", "Mg", "Mg", "Mg", "Mg", "Mg", "Mg", "Mg", "B", "B", "B", "B", "B", "B", "B", "B", "B", "B", "B", "B", "B", "B", "B", "B", "B", "B", "B", "B", "B", "B", "B", "B", "Mg", "Mg", "Mg", "Mg", "Mg", "Mg", "Mg", "Mg", "Mg", "Mg", "Mg", "Mg", "B", "B", "B", "B", "B", "B", "B", "B", "B", "B", "B", "B", "B", "B", "B", "B", "B", "B", "B", "B", "B", "B", "B", "B", "Mg", "Mg", "Mg", "Mg", "Mg", "Mg", "Mg", "Mg", "Mg", "Mg", "Mg", "Mg"], "cartesian_positions_angstrom": [[-0.086, 5.822, -15.256], [0.14, 2.215, -15.255], [-0.422, 11.167, -15.252], [-3.538, 12.924, -15.251], [-1.423, 3.133, -15.221], [-4.876, 10.245, -15.235], [1.476, 4.905, -15.22], [-3.098, 5.818, -15.234], [-5.101, 13.845, -15.233], [-3.431, 11.17, -15.243], [1.142, 10.245, -15.23], [-4.543, 4.893, -15.244], [-6.441, 11.163, -15.216], [-1.532, 4.9, -15.217], [0.248, 0.476, -15.224], [-0.195, 7.561, -15.225], [-4.769, 8.498, -15.215], [-3.204, 7.566, -15.213], [1.25, 8.492, -15.208], [2.816, 7.57, -15.209], [-1.866, 10.249, -15.207], [-2.095, 13.841, -15.209], [-1.757, 8.488, -15.198], [-6.217, 7.576, -15.198], [0.025, 4.019, -13.635], [-4.946, 12.049, -13.622], [-3.028, 4.015, -13.618], [-3.336, 9.373, -13.603], [-0.291, 9.357, -13.605], [-4.64, 6.691, -13.609], [-3.671, 14.734, -13.604], [-1.28, 1.34, -13.565], [1.333, 6.694, -13.56], [-1.978, 12.045, -13.554], [-1.626, 6.669, -13.536], [-6.346, 9.396, -13.531], [-0.009, 5.553, -11.382], [0.014, 2.487, -11.382], [-4.017, 10.661, -11.338], [-4.006, 5.404, -11.338], [-4.013, 13.391, -11.325], [-0.0, 10.707, -11.327], [2.0, 5.924, -9.969], [-1.998, 2.115, -9.972], [-6.021, 10.129, -9.958], [-2.002, 5.934, -9.958], [-2.004, 10.166, -9.946], [-2.007, 13.924, -9.946], [2.007, 8.032, -8.632], [-6.02, 8.021, -8.63], [-2.005, 8.042, -8.63], [1.987, 4.018, -8.424], [-1.985, 4.018, -8.424], [-2.006, 12.045, -8.386], [-4.013, 8.03, -7.17], [4.012, 8.031, -7.172], [0.002, 8.029, -7.171], [-4.029, 12.044, -7.034], [0.001, 4.016, -7.024], [0.017, 12.041, -7.034], [0.0, 1.979, -5.675], [0.0, 6.052, -5.676], [0.003, 10.008, -5.677], [-4.01, 6.048, -5.678], [-4.016, 10.009, -5.678], [-4.016, 14.077, -5.678], [-6.02, 6.02, -4.257], [-6.02, 10.033, -4.257], [2.007, 6.02, -4.257], [-2.007, 2.007, -4.257], [-2.007, 6.02, -4.257], [-2.007, 10.033, -4.257], [-6.02, 8.027, -2.838], [-6.02, 12.04, -2.838], [2.007, 8.027, -2.838], [-2.007, 4.013, -2.838], [-2.007, 8.027, -2.838], [-2.007, 12.04, -2.838], [-4.013, 4.013, -1.419], [-4.013, 8.027, -1.419], [-4.013, 12.04, -1.419], [-8.027, 8.027, -1.419], [0.0, 4.013, -1.419], [0.0, 8.027, -1.419], [-4.013, 6.02, 0.0], [-4.013, 10.033, 0.0], [-4.013, 14.047, 0.0], [0.0, 2.007, 0.0], [0.0, 6.02, 0.0], [0.0, 10.033, 0.0], [-2.007, 2.007, 1.419], [-2.007, 6.02, 1.419], [-2.007, 10.033, 1.419], [-6.02, 6.02, 1.419], [-6.02, 10.033, 1.419], [2.007, 6.02, 1.419], [-2.007, 4.013, 2.838], [-2.007, 8.027, 2.838], [-2.007, 12.04, 2.838], [-6.02, 8.027, 2.838], [-6.02, 12.04, 2.838], [2.007, 8.027, 2.838], [-8.027, 8.027, 4.257], [0.0, 4.013, 4.257], [0.0, 8.027, 4.257], [-4.013, 4.013, 4.257], [-4.013, 8.027, 4.257], [-4.013, 12.04, 4.257], [-0.004, 2.008, 5.65], [-0.011, 6.021, 5.69], [-0.003, 10.031, 5.655], [-4.016, 6.02, 5.718], [-4.02, 10.037, 5.655], [-4.009, 14.045, 5.694], [-2.011, 10.041, 7.045], [-6.034, 10.031, 7.044], [-2.003, 2.013, 7.042], [-1.991, 6.035, 7.169], [-2.027, 14.028, 7.171], [1.998, 6.015, 7.153], [-2.007, 3.952, 8.561], [-6.033, 8.088, 8.555], [-2.035, 8.127, 8.59], [-1.998, 11.941, 8.615], [1.968, 8.15, 8.638], [-5.99, 11.906, 8.659], [0.161, 6.121, 9.612], [-4.16, 13.899, 9.61], [-4.05, 8.531, 9.992], [0.03, 11.536, 10.014], [-0.105, 8.897, 10.066], [-3.92, 11.117, 10.102], [-0.051, 3.372, 10.027], [0.027, 0.605, 10.029], [-1.79, 4.645, 12.223], [2.541, 7.304, 12.225], [-6.542, 7.339, 12.246], [-2.152, 10.009, 12.25], [1.18, 4.688, 12.258], [-0.458, 7.344, 12.324], [-0.817, 12.674, 12.32], [-5.143, 10.003, 12.326], [-3.497, 7.339, 12.328], [-3.839, 12.678, 12.344], [0.833, 10.023, 12.352], [-0.143, 1.984, 12.369], [-2.038, 8.216, 13.93], [-1.931, 6.454, 13.915], [-1.704, 2.872, 13.928], [2.415, 9.122, 13.931], [-6.618, 9.125, 13.932], [-2.271, 11.804, 13.944], [1.303, 2.87, 13.939], [-3.374, 5.53, 13.917], [-5.055, 8.209, 13.935], [-2.377, 13.564, 13.932], [2.642, 5.537, 13.953], [-4.949, 6.46, 13.923], [-0.701, 10.886, 13.956], [-3.608, 9.136, 13.952], [1.076, 6.461, 13.951], [-5.28, 11.811, 13.952], [-0.363, 5.53, 13.945], [0.971, 8.208, 13.955], [-3.268, 3.787, 13.947], [-0.598, 9.134, 13.969], [-3.948, 14.492, 13.956], [-3.71, 10.883, 13.971], [-0.04, 0.175, 13.953], [-0.256, 3.792, 13.955], [-2.155, 10.011, 15.714], [-0.482, 7.336, 15.712], [1.189, 4.658, 15.715], [-5.166, 10.009, 15.711], [-3.495, 7.338, 15.703], [-1.817, 4.656, 15.706], [-0.148, 1.984, 15.707], [-6.506, 7.341, 15.708], [-0.813, 12.684, 15.707], [0.856, 10.013, 15.712], [2.527, 7.339, 15.714], [-3.828, 12.686, 15.715], [-0.732, 10.9, 17.449], [0.94, 8.222, 17.448], [2.615, 5.546, 17.451], [-3.741, 10.898, 17.45], [-2.07, 8.223, 17.441], [-0.396, 5.546, 17.449], [1.276, 2.871, 17.447], [-5.078, 8.223, 17.444], [-3.409, 5.548, 17.442], [-1.735, 2.873, 17.446], [-0.062, 0.197, 17.45], [-2.404, 13.573, 17.44], [-0.57, 9.125, 17.45], [1.1, 6.452, 17.452], [-5.252, 11.802, 17.448], [-3.579, 9.124, 17.448], [-1.908, 6.451, 17.438], [-0.236, 3.774, 17.45], [-6.589, 9.124, 17.447], [-4.914, 6.449, 17.441], [-3.245, 3.774, 17.447], [2.44, 9.126, 17.447], [-3.915, 14.477, 17.451], [-2.241, 11.801, 17.444], [-2.156, 10.012, 19.208], [-0.484, 7.338, 19.209], [1.189, 4.662, 19.209], [-5.166, 10.012, 19.208], [-3.494, 7.339, 19.206], [-1.822, 4.661, 19.207], [-0.149, 1.985, 19.208], [-6.502, 7.337, 19.207], [-0.818, 12.685, 19.208], [0.854, 10.012, 19.208], [2.525, 7.336, 19.21], [-3.828, 12.687, 19.21], [-0.731, 10.899, 20.966], [0.942, 8.222, 20.973], [2.617, 5.546, 20.976], [-3.738, 10.899, 20.968], [-2.069, 8.223, 20.973], [-0.394, 5.545, 20.97], [1.28, 2.871, 20.97], [-5.076, 8.223, 20.969], [-3.406, 5.546, 20.976], [-1.733, 2.872, 20.97], [-0.059, 0.194, 20.967], [-2.401, 13.572, 20.981], [-0.575, 9.126, 20.967], [1.097, 6.452, 20.977], [-5.254, 11.803, 20.974], [-3.581, 9.126, 20.966], [-1.912, 6.453, 20.98], [-0.24, 3.777, 20.967], [-6.593, 9.127, 20.971], [-4.92, 6.452, 20.975], [-3.249, 3.775, 20.969], [2.434, 9.127, 20.97], [-3.918, 14.48, 20.971], [-2.243, 11.802, 20.974], [-2.156, 10.012, 22.699], [-0.485, 7.337, 22.706], [1.189, 4.659, 22.704], [-5.164, 10.012, 22.7], [-3.496, 7.34, 22.708], [-1.819, 4.657, 22.706], [-0.15, 1.986, 22.701], [-6.506, 7.341, 22.707], [-0.817, 12.685, 22.708], [0.852, 10.013, 22.699], [2.526, 7.339, 22.705], [-3.828, 12.688, 22.706]]}}, {"contact_face": "(0001)", "contact_strains_percent": [6.8, 2.8], "area_angstrom2": 80.5, "formula": "B72Ge75Mg48", "electron_barrier_eV": 0.26, "hole_barrier_eV": 0.4, "interface_energy_J_per_m2": 0.55, "rough_electron_barriers_at_the_semiconductors_upper_and_lower_faces_from_the_field_in_its_middle_eV": [0.44, 0.08], "k_mesh": [6, 2, 1], "largest_force_eV_per_angstrom": 0.101, "relaxation_settled": true, "thickest_mixed_layer_angstrom": 0.7, "contact_atoms": 120, "contact_atoms_over_3.6_angstrom_from_the_semiconductors": 99, "structure_from_the_learned_potential": {"lattice_angstrom": [[4.013, 4.013, 0.0], [-12.04, 8.027, 0.0], [1.768, 2.145, 38.108]], "species": ["B", "B", "B", "B", "B", "B", "B", "B", "B", "B", "B", "B", "B", "B", "B", "B", "B", "B", "Mg", "Mg", "Mg", "Mg", "Mg", "Mg", "Mg", "Mg", "Mg", "Ge", "Ge", "Ge", "Ge", "Ge", "Mg", "Mg", "Ge", "Ge", "Ge", "Ge", "Ge", "Ge", "Ge", "Ge", "Ge", "Ge", "Ge", "Ge", "Ge", "Ge", "Ge", "Ge", "Ge", "Ge", "Ge", "Ge", "Ge", "Ge", "Ge", "Ge", "Ge", "Ge", "Ge", "Ge", "Ge", "Ge", "Ge", "Ge", "Ge", "Ge", "Ge", "Ge", "Ge", "Ge", "Ge", "Ge", "Ge", "Ge", "Ge", "Ge", "Ge", "Ge", "Ge", "Ge", "Ge", "Ge", "Ge", "Ge", "Ge", "Ge", "Ge", "Ge", "Ge", "Ge", "Ge", "Ge", "Ge", "Ge", "Ge", "Ge", "Ge", "Mg", "Ge", "Ge", "Ge", "Ge", "Ge", "Mg", "Mg", "Mg", "Mg", "Mg", "Mg", "Mg", "Mg", "Mg", "B", "B", "B", "B", "B", "B", "B", "B", "B", "B", "B", "B", "B", "B", "B", "B", "B", "B", "Mg", "Mg", "Mg", "Mg", "Mg", "Mg", "Mg", "Mg", "Mg", "B", "B", "B", "B", "B", "B", "B", "B", "B", "B", "B", "B", "B", "B", "B", "B", "B", "B", "Mg", "Mg", "Mg", "Mg", "Mg", "Mg", "Mg", "Mg", "Mg", "B", "B", "B", "B", "B", "B", "B", "B", "B", "B", "B", "B", "B", "B", "B", "B", "B", "B", "Mg", "Mg", "Mg", "Mg", "Mg", "Mg", "Mg", "Mg", "Mg"], "cartesian_positions_angstrom": [[-2.774, 6.202, -13.955], [1.681, 1.743, -13.928], [-5.454, 10.213, -13.931], [-1.904, 2.618, -13.92], [-5.896, 5.313, -13.928], [-1.034, 5.74, -13.919], [-7.217, 10.676, -13.912], [-8.595, 9.307, -13.908], [2.575, 4.876, -13.896], [-4.136, 4.847, -13.913], [-6.363, 7.085, -13.91], [1.214, 3.497, -13.892], [-4.994, 8.461, -13.904], [-3.672, 3.09, -13.905], [-3.231, 7.984, -13.903], [0.338, 0.401, -13.879], [-0.563, 3.96, -13.88], [-8.127, 7.544, -13.88], [-4.563, 6.636, -12.417], [0.761, 5.318, -12.384], [3.012, 3.046, -12.371], [-6.769, 8.918, -12.354], [-2.344, 4.414, -12.324], [-0.116, 2.169, -12.273], [-1.487, 7.495, -12.322], [-9.913, 7.979, -12.293], [-7.627, 5.775, -12.276], [1.701, 2.038, -10.182], [-1.883, 1.993, -10.156], [-5.359, 9.992, -10.158], [-2.965, 6.057, -10.122], [-5.678, 6.01, -10.026], [-7.86, 10.013, -9.443], [-0.376, 6.014, -9.428], [-9.972, 8.035, -8.704], [-2.127, 3.993, -8.663], [1.977, 4.015, -8.641], [-2.091, 8.042, -8.594], [-5.882, 8.031, -8.598], [-8.012, 12.007, -7.174], [-7.979, 8.065, -7.164], [-0.043, 4.034, -7.158], [-4.061, 3.957, -7.1], [-3.998, 8.065, -7.048], [-0.004, 1.998, -5.731], [-8.021, 6.069, -5.682], [-8.021, 10.04, -5.684], [-0.004, 5.989, -5.66], [-4.013, 6.01, -5.69], [-6.02, 10.033, -4.257], [-2.007, 6.02, -4.257], [-6.02, 6.02, -4.257], [2.007, 2.007, -4.257], [-2.007, 2.007, -4.257], [-10.033, 8.027, -2.838], [-2.007, 8.027, -2.838], [-6.02, 8.027, -2.838], [2.007, 4.013, -2.838], [-2.007, 4.013, -2.838], [-4.013, 8.027, -1.419], [0.0, 4.013, -1.419], [-4.013, 4.013, -1.419], [-8.027, 8.027, -1.419], [4.013, 4.013, -1.419], [-8.027, 6.02, 0.0], [0.0, 6.02, 0.0], [-4.013, 6.02, 0.0], [-8.027, 10.033, 0.0], [0.0, 2.007, 0.0], [-2.007, 6.02, 1.419], [2.007, 2.007, 1.419], [-2.007, 2.007, 1.419], [-6.02, 6.02, 1.419], [-6.02, 10.033, 1.419], [-2.007, 8.027, 2.838], [2.007, 4.013, 2.838], [-2.007, 4.013, 2.838], [-6.02, 8.027, 2.838], [-10.033, 8.027, 2.838], [0.0, 4.013, 4.257], [-8.027, 8.027, 4.257], [4.013, 4.013, 4.257], [-4.013, 4.013, 4.257], [-4.013, 8.027, 4.257], [0.03, 6.018, 5.694], [-8.054, 10.04, 5.733], [0.035, 2.012, 5.66], [-4.05, 6.013, 5.67], [-8.037, 6.016, 5.682], [-2.042, 5.956, 7.037], [-1.925, 2.023, 7.095], [-6.008, 10.066, 7.153], [-6.045, 5.959, 7.143], [1.961, 2.082, 7.172], [-1.96, 4.015, 8.546], [-1.991, 7.857, 8.556], [1.996, 4.123, 8.629], [-10.103, 8.115, 8.637], [-6.032, 7.993, 8.641], [-8.026, 5.934, 9.369], [-3.97, 3.506, 9.929], [-0.031, 4.746, 10.001], [-8.083, 12.04, 10.096], [-3.974, 7.441, 10.085], [-8.066, 8.429, 10.108], [-3.738, 5.601, 12.14], [-5.942, 7.915, 12.208], [-1.414, 3.465, 12.208], [1.669, 4.34, 12.216], [-8.14, 10.19, 12.194], [-6.875, 4.771, 12.264], [-9.024, 7.041, 12.291], [0.751, 1.242, 12.294], [-0.572, 6.538, 12.305], [-5.487, 6.117, 13.782], [-1.923, 5.228, 13.79], [2.108, 2.571, 13.806], [-2.396, 6.994, 13.792], [-6.372, 9.7, 13.804], [-5.032, 4.351, 13.803], [-2.792, 2.123, 13.809], [-1.032, 1.663, 13.824], [-9.468, 8.828, 13.821], [-3.256, 3.883, 13.816], [-7.254, 6.592, 13.821], [-10.844, 7.464, 13.83], [0.329, 3.036, 13.836], [-4.609, 9.227, 13.827], [-4.147, 7.458, 13.831], [-7.714, 8.361, 13.85], [3.449, 3.917, 13.857], [-0.132, 4.772, 13.856], [-1.47, 3.453, 15.576], [1.654, 4.35, 15.584], [-3.701, 5.677, 15.566], [-0.582, 6.574, 15.567], [-5.929, 7.912, 15.579], [-6.821, 4.788, 15.565], [-8.155, 10.149, 15.584], [-9.05, 7.023, 15.576], [0.766, 1.229, 15.579], [0.327, 3.016, 17.28], [3.449, 3.908, 17.283], [-1.904, 5.245, 17.272], [-2.795, 2.124, 17.277], [-4.133, 7.473, 17.272], [-5.026, 4.353, 17.268], [-6.361, 9.705, 17.278], [-7.254, 6.582, 17.273], [-9.484, 8.813, 17.281], [-1.031, 1.658, 17.28], [2.09, 2.549, 17.281], [-3.261, 3.886, 17.272], [-0.14, 4.779, 17.278], [-5.492, 6.114, 17.27], [-2.37, 7.006, 17.268], [-7.72, 8.346, 17.279], [-4.599, 9.237, 17.273], [-10.84, 7.454, 17.282], [-1.47, 3.449, 19.016], [1.655, 4.343, 19.019], [-3.696, 5.681, 19.008], [-0.576, 6.571, 19.01], [-5.926, 7.91, 19.013], [-6.817, 4.789, 19.01], [-8.155, 10.14, 19.018], [-9.049, 7.016, 19.016], [0.765, 1.224, 19.019], [0.328, 3.01, 20.75], [3.45, 3.903, 20.75], [-1.902, 5.239, 20.743], [-2.793, 2.119, 20.748], [-4.131, 7.469, 20.741], [-5.024, 4.348, 20.739], [-6.359, 9.701, 20.748], [-7.251, 6.579, 20.745], [-9.482, 8.808, 20.75], [-1.029, 1.652, 20.75], [2.092, 2.543, 20.751], [-3.259, 3.88, 20.743], [-0.138, 4.772, 20.746], [-5.488, 6.112, 20.741], [-2.367, 7.002, 20.74], [-7.717, 8.341, 20.746], [-4.596, 9.234, 20.745], [-10.838, 7.45, 20.75], [-1.467, 3.441, 22.455], [1.654, 4.334, 22.452], [-3.695, 5.673, 22.44], [-0.577, 6.563, 22.44], [-5.92, 7.908, 22.446], [-6.819, 4.786, 22.442], [-8.152, 10.135, 22.447], [-9.043, 7.015, 22.452], [0.764, 1.217, 22.457]]}, "structure_relaxed_in_r2scan": {"lattice_angstrom": [[4.013, 4.013, 0.0], [-12.04, 8.027, 0.0], [1.761, 2.153, 38.114]], "species": ["B", "B", "B", "B", "B", "B", "B", "B", "B", "B", "B", "B", "B", "B", "B", "B", "B", "B", "Mg", "Mg", "Mg", "Mg", "Mg", "Mg", "Mg", "Mg", "Mg", "Ge", "Ge", "Ge", "Ge", "Ge", "Mg", "Mg", "Ge", "Ge", "Ge", "Ge", "Ge", "Ge", "Ge", "Ge", "Ge", "Ge", "Ge", "Ge", "Ge", "Ge", "Ge", "Ge", "Ge", "Ge", "Ge", "Ge", "Ge", "Ge", "Ge", "Ge", "Ge", "Ge", "Ge", "Ge", "Ge", "Ge", "Ge", "Ge", "Ge", "Ge", "Ge", "Ge", "Ge", "Ge", "Ge", "Ge", "Ge", "Ge", "Ge", "Ge", "Ge", "Ge", "Ge", "Ge", "Ge", "Ge", "Ge", "Ge", "Ge", "Ge", "Ge", "Ge", "Ge", "Ge", "Ge", "Ge", "Ge", "Ge", "Ge", "Ge", "Ge", "Mg", "Ge", "Ge", "Ge", "Ge", "Ge", "Mg", "Mg", "Mg", "Mg", "Mg", "Mg", "Mg", "Mg", "Mg", "B", "B", "B", "B", "B", "B", "B", "B", "B", "B", "B", "B", "B", "B", "B", "B", "B", "B", "Mg", "Mg", "Mg", "Mg", "Mg", "Mg", "Mg", "Mg", "Mg", "B", "B", "B", "B", "B", "B", "B", "B", "B", "B", "B", "B", "B", "B", "B", "B", "B", "B", "Mg", "Mg", "Mg", "Mg", "Mg", "Mg", "Mg", "Mg", "Mg", "B", "B", "B", "B", "B", "B", "B", "B", "B", "B", "B", "B", "B", "B", "B", "B", "B", "B", "Mg", "Mg", "Mg", "Mg", "Mg", "Mg", "Mg", "Mg", "Mg"], "cartesian_positions_angstrom": [[-2.762, 6.225, -13.94], [1.686, 1.758, -13.919], [-5.46, 10.212, -13.917], [-1.908, 2.624, -13.914], [-5.896, 5.331, -13.92], [-1.028, 5.748, -13.914], [-7.218, 10.685, -13.905], [-8.598, 9.307, -13.899], [2.578, 4.884, -13.898], [-4.139, 4.853, -13.912], [-6.365, 7.08, -13.904], [1.215, 3.505, -13.891], [-4.992, 8.473, -13.898], [-3.663, 3.105, -13.906], [-3.23, 7.988, -13.904], [0.33, 0.395, -13.879], [-0.552, 3.985, -13.88], [-8.123, 7.555, -13.876], [-4.566, 6.646, -12.416], [0.784, 5.344, -12.392], [2.998, 3.041, -12.365], [-6.764, 8.929, -12.363], [-2.347, 4.442, -12.345], [-0.119, 2.177, -12.319], [-1.479, 7.515, -12.328], [-9.918, 7.986, -12.318], [-7.64, 5.776, -12.29], [1.625, 2.003, -10.149], [-1.83, 2.002, -10.129], [-5.382, 9.993, -10.144], [-2.99, 6.055, -10.077], [-5.627, 5.989, -9.992], [-7.896, 10.015, -9.483], [-0.371, 6.0, -9.457], [-9.992, 8.015, -8.658], [-2.136, 3.994, -8.619], [1.971, 4.008, -8.626], [-2.097, 8.031, -8.568], [-5.9, 8.025, -8.587], [-8.032, 12.018, -7.148], [-7.989, 8.042, -7.144], [-0.035, 4.013, -7.136], [-4.068, 3.972, -7.076], [-4.014, 8.055, -7.042], [-0.004, 1.996, -5.709], [-8.022, 6.051, -5.67], [-8.022, 10.034, -5.686], [-0.007, 5.988, -5.662], [-4.015, 6.016, -5.678], [-6.02, 10.033, -4.257], [-2.007, 6.02, -4.257], [-6.02, 6.02, -4.257], [2.007, 2.007, -4.257], [-2.007, 2.007, -4.257], [-10.033, 8.027, -2.838], [-2.007, 8.027, -2.838], [-6.02, 8.027, -2.838], [2.007, 4.013, -2.838], [-2.007, 4.013, -2.838], [-4.013, 8.027, -1.419], [0.0, 4.013, -1.419], [-4.013, 4.013, -1.419], [-8.027, 8.027, -1.419], [4.013, 4.013, -1.419], [-8.027, 6.02, 0.0], [0.0, 6.02, 0.0], [-4.013, 6.02, 0.0], [-8.027, 10.033, 0.0], [0.0, 2.007, 0.0], [-2.007, 6.02, 1.419], [2.007, 2.007, 1.419], [-2.007, 2.007, 1.419], [-6.02, 6.02, 1.419], [-6.02, 10.033, 1.419], [-2.007, 8.027, 2.838], [2.007, 4.013, 2.838], [-2.007, 4.013, 2.838], [-6.02, 8.027, 2.838], [-10.033, 8.027, 2.838], [0.0, 4.013, 4.257], [-8.027, 8.027, 4.257], [4.013, 4.013, 4.257], [-4.013, 4.013, 4.257], [-4.013, 8.027, 4.257], [0.03, 6.02, 5.692], [-8.059, 10.038, 5.724], [0.036, 2.013, 5.655], [-4.033, 6.011, 5.656], [-8.041, 6.014, 5.683], [-2.039, 5.967, 7.036], [-1.927, 2.025, 7.087], [-6.022, 10.073, 7.145], [-6.028, 5.958, 7.112], [1.969, 2.07, 7.165], [-1.962, 4.021, 8.528], [-1.994, 7.877, 8.54], [1.998, 4.114, 8.598], [-10.101, 8.111, 8.635], [-6.026, 7.976, 8.592], [-8.031, 5.913, 9.38], [-3.964, 3.477, 9.893], [-0.023, 4.754, 9.95], [-8.092, 12.071, 10.095], [-3.995, 7.424, 10.062], [-8.028, 8.415, 10.078], [-3.737, 5.61, 12.149], [-5.933, 7.919, 12.215], [-1.399, 3.471, 12.183], [1.666, 4.353, 12.21], [-8.137, 10.188, 12.184], [-6.882, 4.772, 12.25], [-9.003, 7.05, 12.275], [0.742, 1.249, 12.284], [-0.55, 6.555, 12.298], [-5.489, 6.116, 13.771], [-1.914, 5.234, 13.771], [2.101, 2.572, 13.792], [-2.393, 6.998, 13.776], [-6.361, 9.712, 13.782], [-5.023, 4.358, 13.785], [-2.782, 2.135, 13.795], [-1.034, 1.659, 13.803], [-9.465, 8.834, 13.793], [-3.254, 3.889, 13.797], [-7.246, 6.6, 13.8], [-10.845, 7.465, 13.804], [0.342, 3.048, 13.818], [-4.61, 9.228, 13.809], [-4.136, 7.469, 13.809], [-7.717, 8.36, 13.823], [3.456, 3.923, 13.827], [-0.135, 4.769, 13.828], [-1.461, 3.453, 15.594], [1.657, 4.344, 15.602], [-3.695, 5.677, 15.585], [-0.571, 6.573, 15.589], [-5.923, 7.913, 15.596], [-6.819, 4.782, 15.587], [-8.151, 10.147, 15.593], [-9.043, 7.025, 15.594], [0.767, 1.225, 15.596], [0.332, 3.019, 17.279], [3.459, 3.913, 17.274], [-1.891, 5.25, 17.265], [-2.787, 2.129, 17.274], [-4.123, 7.48, 17.27], [-5.014, 4.357, 17.261], [-6.353, 9.709, 17.271], [-7.246, 6.586, 17.273], [-9.472, 8.82, 17.269], [-1.03, 1.653, 17.275], [2.091, 2.543, 17.271], [-3.263, 3.879, 17.264], [-0.141, 4.773, 17.273], [-5.492, 6.109, 17.266], [-2.371, 7.0, 17.264], [-7.721, 8.34, 17.268], [-4.598, 9.231, 17.271], [-10.845, 7.448, 17.267], [-1.464, 3.45, 19.003], [1.656, 4.341, 19.005], [-3.694, 5.678, 18.998], [-0.572, 6.572, 19.001], [-5.924, 7.91, 18.999], [-6.817, 4.787, 18.999], [-8.154, 10.14, 19.004], [-9.047, 7.018, 19.001], [0.764, 1.218, 19.004], [0.332, 3.017, 20.752], [3.452, 3.908, 20.75], [-1.897, 5.244, 20.744], [-2.79, 2.124, 20.752], [-4.128, 7.478, 20.742], [-5.019, 4.355, 20.738], [-6.358, 9.708, 20.747], [-7.252, 6.59, 20.746], [-9.482, 8.81, 20.746], [-1.037, 1.646, 20.753], [2.086, 2.542, 20.752], [-3.264, 3.882, 20.742], [-0.145, 4.77, 20.75], [-5.492, 6.112, 20.744], [-2.371, 7.006, 20.742], [-7.726, 8.337, 20.746], [-4.603, 9.233, 20.749], [-10.843, 7.45, 20.748], [-1.464, 3.453, 22.415], [1.653, 4.339, 22.419], [-3.7, 5.679, 22.405], [-0.575, 6.573, 22.407], [-5.923, 7.913, 22.415], [-6.821, 4.791, 22.408], [-8.157, 10.139, 22.414], [-9.041, 7.022, 22.419], [0.758, 1.214, 22.418]]}}], "notes_on_the_results": {"notes": ["at electron barriers under 0.28 eV the Fermi level is inside r²SCAN's own conduction band, whose electrons may hold the barrier up", "the search could add or remove atoms at the chemical potentials given, as if from a reservoir, and the interface energy includes what that gained; had the two crystals been their only source, with pure elements left over, the same cells would give 1.09 J/m², or less if those elements reacted in turn"]}, "run_times": ["structure search with the learned potential PET-MAD, 8 runs (160 to 254 atoms): 701 to 1,189 s each on 16 vCPUs (AMD EPYC, Intel Xeon).", "r²SCAN relaxation in our DFT code, 2 runs (195 to 254 atoms): 435 to 549 s each on 16 vCPUs (AMD EPYC, Intel Xeon).", "r²SCAN single point in our DFT code (254 atoms): 913 s on 60 vCPUs (Intel Xeon).", "r²SCAN single point in our DFT code (195 atoms): 384 s on 16 vCPUs (Intel Xeon)."]}